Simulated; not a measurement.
{"formula": "SnBiAsS", "space_group": "Pmm2", "property": "optical response and colour of a metal", "method": {"name": "r²SCAN+rVV10", "program": "dft", "known_error": "In our tests on 21 metals, its reflectance near 633 nm missed the measured one by 4 percentage points in the median, but by 19 to 28 in copper, TiN and AuAl₂, and in an earlier test by 38 in VN."}, "notes": ["The spectrum is that of independent particles, without local fields or spin–orbit coupling. The free electrons' damping isn't calculated, but taken as 0.1 eV. The transitions between bands are smeared by 0.1 eV, and their lifetimes, which would smooth peaks and dips, are left out.", "A reflectance is a flat surface's at normal incidence, and the colour is that of its mirror reflection in daylight. They and ε are means over polarisations. The film is free-standing and has that mean ε, and the sunlight is AM1.5G. The sphere is far smaller than the wavelength, and a value for a range is a mean over photon energy.", "The lowest plasmon is taken as the first energy at which ε₁ rises through zero with an ε₂ under 2, or under 5 if that zero is sharp. The strongest peak of energy loss can lie far higher. Over 8 eV ε₁ often grazes zero, so the plasmon can be many eV wide, and another zero could have counted. Its energy hasn't been tested against measurement."], "values": {"unscreened_plasma_energy_of_free_electrons_eV": 1.93, "least_unscreened_plasma_energy_over_polarisations_eV": 0.94, "polarisation_of_plasmon_and_onset": "along b", "lowest_plasmon_eV": 16.44, "interband_onset_eV": null, "reflectance_percent": {"450 nm": 65, "550 nm": 66, "633 nm": 63, "650 nm": 63}, "permittivity_at_633_nm": {"ε1": 5.4, "ε2": 38}, "interband_ε2": {"0.5 eV": 30, "0.75 eV": 32, "1 eV": 51, "1.25 eV": 44, "1.5 eV": 32, "2 eV": 37, "3 eV": 17, "5 eV": 5.5}, "colour_CIELAB": {"L*": 85, "a*": -2, "b*": 0, "C*": 2}, "sunlight_absorbed_by_an_opaque_piece_percent": 37, "daylight_through_a_10_nm_film_percent": 11, "width_of_hyperbolic_range_eV": 0.0, "absorption_of_a_small_sphere_in_water_um2_per_um3": {"400 to 700 nm": 9.5, "700 to 1350 nm": 2.3}, "mean_interband_ε2_from_800_to_2500_nm": 39}, "structure": {"cell": {"a": 4.09, "b": 5.862, "c": 4.353}, "sites": [["Sn", "1a", 0, 0, 0], ["Bi", "1d", 0.5, 0.5, 0.4945], ["As", "1b", 0, 0.5, 0.0665], ["S", "1c", 0.5, 0, 0.5892]], "relaxed_in": "r²SCAN+rVV10", "starting_structure": "a calculated one from the Alexandria database"}, "ground_state": {"method": "r²SCAN+rVV10", "program": "dft", "energy_above_hull_meV_per_atom": 75, "magnetic_order": "none"}, "notes_on_the_results": {"notes": ["The free electrons' plasma energy is 1.93 eV (1.1 along a, 3.0 along b and 0.9 along c). The plasmon is given for light polarised along b, where the crystal conducts best. That polarisation's ε₁ first rises through zero at 0.28 eV, but with an ε₂ of 100 that is too damped to count as a plasmon. The lowest zero that is sharp, or has little loss, is the plasmon at 16.44 eV.", "Up to 8 eV, the mean ε₂ of the transitions between bands has local peaks of 53 at 1.1 eV and 38 at 1.9 eV. For light polarised along b, the ε₂ of the transitions between bands is already over 1 at 0.3 eV, the lowest energy that is looked at, so no onset is given. A clear window, in which it stays under 1 just above the plasmon, is looked for only where the plasmon lies under 5 eV.", "At 633 nm, by axis, ε is 8.9 + 41i along a, −13 + 34i along b and 20 + 38i along c. Depending on the polarisation, it reflects 62% along a, 69% along b and 59% along c, a contrast of 10 points.", "The absorption of a small sphere of it in water has no strong, clear peak between 0.5 and 5 eV, but rises to 103 μm² per μm³ by 5 eV. The sphere's plasmon needs ε₁ near −3.5 and a small ε₂.", "From 1.09 eV to 2.38 eV, ε₁ is negative for one polarisation and positive for another. But to count as hyperbolic it has to be larger in size than ε₂ in both, and no such range is 0.05 eV wide. Within that stretch it comes nearest at 1.44 eV, where ε is 23 + 38i along a, −24 + 42i along b and 28 + 21i along c.", "The remaining notes are on the crystal's structure and ground state.", "Spin–orbit coupling takes the ground state's density of states at the Fermi level from 0.06 to 0.09 per eV per atom."]}, "run_times": {"this_property": ["r²SCAN+rVV10 single point with independent-particle optics (4 atoms, 560 k-points, 280-point k-mesh for the optics, 56 bands, k·p interpolation between the k-points): 75 s on 4 vCPUs (Intel Xeon)."]}}